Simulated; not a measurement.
{"formula": "MnO", "space_group": "Fm-3m", "property": "a magnetic insulator's quasiparticle gap, and each spin's band edges", "method": {"name": "spin-polarised G₀W₀, starting from the crystal as relaxed in r²SCAN+U (U = 1.7 eV on Mn)", "program": "VASP 6.6.1; our DFT code", "settings": {"start": "HSE06"}, "as_run": ["G₀W₀ from HSE06, by VASP, on its structure and magnetic order from r²SCAN+U, with the screening's full dependence on frequency and without spin–orbit coupling or phonons. The d orbitals of Mn are filled as in the ground state, but neither HSE06 nor G₀W₀ has a U.", "The shifts are those of like states in PBEsol+U, at the edges' k-points and others near them in energy. They are found in a fixed potential, so any reordering of the d orbitals is left out."], "by_quantity": ["band gap, least direct gap: G₀W₀ from HSE06", "band gap: G₀W₀ from HSE06 with spin–orbit coupling"], "spin_orbit_shift_from": {"band gap": "PBEsol+U"}, "in_general": "One step of many-body perturbation theory corrects each spin's band edges, in the ground state's magnetic order. Multiplets and phonons are left out, as is spin–orbit coupling unless named. Against 15 magnets' measured, mostly optical gaps, G₀W₀ from r²SCAN missed by 0.35 eV on average. From HSE06 it was near for Mn²⁺, and otherwise 0.8–1.8 eV too wide. In one more, nearly gapless in r²SCAN, both were far too narrow. VASP calculates every self-energy. Our own scripts extrapolate its results in mesh and basis, carry the basis's effect from state to state by a fit, interpolate between k-points, and add spin–orbit shifts from r²SCAN+U, or else PBEsol+U.", "caveats": ["In tests on several magnets, a second GW code with other pseudopotentials gave gaps up to 0.6 eV wider or narrower, which the stated numerical error doesn't cover."]}, "notes": ["G₀W₀ from HSE06, by VASP, on its structure and magnetic order from r²SCAN+U, with the screening's full dependence on frequency and without spin–orbit coupling or phonons. The d orbitals of Mn are filled as in the ground state, but neither HSE06 nor G₀W₀ has a U."], "caution": "Some of these results are doubtful; see the notes after them.", "values": {"band_gap_by_G₀W₀_from_HSE06_in_eV": 3.67, "least_direct_gap_within_one_spin_by_G₀W₀_from_HSE06_in_eV": 4.24, "splitting_of_the_conduction_edge_between_the_spins_by_G₀W₀_from_HSE06_in_eV": 0, "splitting_of_the_valence_edge_between_the_spins_by_G₀W₀_from_HSE06_in_eV": 0, "edges_in_opposite_spins_by_G₀W₀_from_HSE06": false, "band_gap_of_the_HSE06_run_from_which_G₀W₀_starts_in_eV": 2.87, "margin_from_the_conduction_edge_up_to_the_lowest_empty_d_level_by_G₀W₀_from_HSE06_in_eV": 2.05, "band_gap_by_G₀W₀_from_HSE06_with_spin–orbit_coupling_in_eV": 3.67, "splitting_of_the_conduction_edge_between_the_spins_by_G₀W₀_from_HSE06_with_spin–orbit_coupling_in_eV": 0, "margin_from_the_conduction_edge_up_to_the_lowest_empty_d_level_by_G₀W₀_from_HSE06_with_spin–orbit_coupling_in_eV": 2.05}, "structure": {"cell": {"a": 4.442}, "sites": [["Mn", "4a", 0, 0, 0], ["O", "4b", 0.5, 0.5, 0.5]], "relaxed_in": "r²SCAN+U (U = 1.7 eV on Mn)", "starting_structure": "a measured one from the Crystallography Open Database"}, "notes_on_the_results": {"notes": ["Band gap by G₀W₀: 3.67 eV, indirect. The least direct gap is 4.24 eV. That is in the zone of the magnetic cell, which is twice as large as the crystal's primitive cell and folds its bands.", "By their charge within the atoms' spheres, the states at the top are 46% Mn d and 44% O p, and those at the bottom 22% O s and 17% Mn s. At the bottom, most of the charge lies between the spheres. At the k-points that were calculated, the lowest empty level with 35% or more of its charge in d orbitals lies 2.05 eV above the bottom. It has 60% in them, with most on Mn. In HSE06 that margin is 1.56 eV. In these runs HSE06's own gap is 2.87 eV. The electrons' permittivity ε∞, in the RPA on HSE06's orbitals, is 4.0 on the finest mesh, and 4.2 on the one before. The quasiparticles' weights Z are 0.78 at the top and 0.84 at the bottom.", "Convergence: meshes of 16, 32 and 49 k-points, with the screening and the empty bands cut off at 100 eV, put the two edge states 3.16 eV apart. Extrapolating the mesh changes that by 0.00 eV, and extrapolating the basis by +0.51 eV. These steps are numerical, and only their sum is G₀W₀'s gap. The basis's effect was found by G₀W₀ from r²SCAN+U on a coarse mesh, with cutoffs of up to 400 eV, and carried to these states by a fit on their orbitals. The gap's numerical error is about ±0.13 eV, mostly from the basis.", "With spin–orbit coupling and the spins along c, the gap is 3.67 eV and the lowest empty d level lies 2.05 eV above the bottom. The shifts are those of like states in PBEsol+U, at the edges' k-points and others near them in energy. They are found in a fixed potential, so any reordering of the d orbitals is left out. Self-consistent r²SCAN+U was tried first, but didn't finish, or didn't reach this state or find its like levels."], "on_the_method": {"caveats": ["Its least direct gap is in the zone of its magnetic cell, which is larger than the crystal's primitive cell and folds its bands, so an indirect gap can appear direct.", "The gap's numerical error is about ±0.13 eV, mostly from the basis."], "uncertainty_of_the_calculation": {"band gap": "0.13 eV"}}}, "run_times": {"this_calculation": ["Our DFT code, r²SCAN+U single point with band energies (4 atoms, 864 k-points, bands at 11 k-points, spin-polarised): 5 s on 4 vCPUs (Intel Xeon)."]}}